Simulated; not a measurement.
{"formula": "BaB2Se6", "space_group": "Cmce", "property": "point defect", "of": {"defect": "Br on Se's site", "site": ["Se", "8f", 0, 0.0993, 0.3634]}, "method": {"name": "r²SCAN supercell at one k-point, searched from several starting structures in PBEsol, corrected for its size, and set against HSE06's band edges", "program": "VASP 6.6.1, with our DFT code for the band edges and the permittivity, and pydefect 0.10.1 for the correction"}, "notes": ["Br₂ is taken as no richer than at 1000 K and 1 bar, and all else is at 0 K.", "The remaining notes are on the crystal's structure and ground state.", "The gap in r²SCAN is typically 20 to 30% too narrow, by our tests."], "caution": "Some of these results are doubtful; see the notes after them.", "structure": {"cell": {"a": 11.398, "b": 7.715, "c": 10.515}, "sites": [["Ba", "4a", 0, 0, 0], ["B", "8d", 0.3867, 0, 0], ["Se", "8f", 0, 0.0993, 0.3634], ["Se", "16g", 0.208, 0.1853, 0.5921]], "relaxed_in": "r²SCAN", "starting_structure": "a measured one from the Crystallography Open Database"}, "values": {"host_band_gap_eV": 2.71, "stable_charges": [1, -1], "further_charges_may_be_stable": true, "transition_levels": [{"charges": "+1/-1", "above_valence_band_eV": 1.08, "below_conduction_band_eV": 1.63}], "formation_energy_with_fermi_level_at_valence_band_top_eV": {"+1": 0.66, "-1": 2.83}, "formation_energy_with_fermi_level_in_mid_gap_eV": 1.47, "growth_for_these_energies": {"favours_the_defect": "most", "chemical_potentials_from_elements_at_0_K_eV": {"Br": -1.36, "Se": -0.11}, "in_equilibrium_with": ["solid BaB₂Se₄ (structure by analogy)", "solid BSe from our own calculations", "solid BaBr₂ from the Materials Project"]}}, "ground_state": {"method": "r²SCAN", "program": "our DFT code", "energy_above_hull_meV_per_atom": 4, "magnetic_order": "none"}, "notes_on_the_results": {"notes": ["Charges from +1 to −1 were calculated, in a supercell of 54 atoms whose images lie 10.5 Å apart. There, at one mean-value k-point, away from Γ, VASP relaxed twelve defect structures with PBEsol, and then, with r²SCAN, the best at each charge that the defect held. A relaxation stops, often at its first step in the second functional, once it is predicted to gain under 4 meV more in the first or 8 meV in the second, and that gain is counted. One that runs out of steps may have up to 50 meV left. The size correction (after Kumagai and Oba) uses a static permittivity taken as 10.9 to 18.0 by axis. In our DFT code's perturbation theory with r²SCAN a polar vibration is too near zero in frequency to fix the permittivity, and that vibration is taken as real and very soft. Of two sites it is on the one that is lowest at a charge of +1, by 0.04 eV in PBEsol. Its other charges were started only there, and on another site its levels may differ.", "Aligned by the mean electrostatic potential, HSE06's valence-band top lies 0.33 eV below r²SCAN's, and its conduction-band bottom 0.34 eV above r²SCAN's, whose gap is 2.03 eV with the supercell's settings. Unless it is said below, a deep level stays put while those edges move, so its depth changes by that edge's shift.", "The level (+1/−1) is where those two charges cross, but the charge 0 may be stable between them, since the search for a trapped hole found only one that has at most a quarter of its orbital on any one atom, and whose depth this method can't give. Such a carrier can still be a small polaron that one atom shares with its neighbours. By r²SCAN or r²SCAN+rVV10, with the self-interaction taken out, most that we examined had over two thirds of their orbital on seven atoms. The charge of +1 may not be stable at all, since the state at a charge of 0 may lie lower.", "At a charge of +1, it has 1 B at 2.12 Å, where Se had 2 B at 2.08 Å (of which 1 B is now 2.93 Å away), and lies 0.3 Å off the site. At a charge of −1, it has 2 Ba at 3.10 to 3.32 Å, 2 B at 3.14 Å and 6 Se at 3.50 to 3.74 Å, where Se had 2 B at 2.08 Å, 4 Se at 3.27 to 3.75 Å and 1 Ba at 3.41 Å, and lies 1.0 Å off the site.", "These energies put the crystal 4 meV per atom above its competing phases of other formulas, which is within the functional's error, so it is taken as level with them, which narrows the chemical potentials' range or fixes them.", "These further numbers aren't settled. A state at a charge of 0 isn't counted, since a carrier might trap itself more deeply. If it is counted, then by r²SCAN's own states, at +1, 0 and −1, the metastable (0/−1) lies 0.80 eV above the valence-band top. At a charge of 0 the search for a trapped hole found one that is bound by 0.86 eV, but only 19% of it lies on its leading atom. The distortion that traps the hole costs 0.52 eV, so that its light would peak at 1.33 eV.", "Only the nearest neighbours are listed, so longer bonds may be left out. HSE06 often makes so wide a gap too narrow, by a few tenths of an eV or, in the widest, by over 2 eV, so levels may lie further from one edge or both than is given, and one just inside the true gap may be missed. The edges' error also passes into the formation energies of charged states, and of those with a shallow or localised carrier."], "on_the_method": {"known_error": "Twenty donors' levels were 0.15 eV from measured ones on average, but the seven deeper than 0.1 eV were 0.4 off and the worst 1.4; formation energies were 0.5 eV off for Schottky and Frenkel pairs, nearly all in halides, and a like calculation of neutral oxygen vacancies was 0.8 eV off."}}, "run_times": {"this_property": ["Our DFT code, r²SCAN single point, 2 runs (18 atoms): 11 s (24 k-points) and 25 s (96 k-points) on 4 vCPUs (AMD EPYC).", "Our DFT code, HSE06 single point with band energies (18 atoms, 24 k-points, bands at 3 k-points): 4.5 min on 16 vCPUs (AMD EPYC).", "Our DFT code, r²SCAN single point with band energies (18 atoms, 63 k-points, bands at 4 k-points): 19 s on 4 vCPUs (AMD EPYC).", "Our DFT code, r²SCAN DFPT Γ-point phonons, permittivity and Born charges with their ground state (18 atoms, 32 k-points, further k-points of its own for the field's response): 1.8 min on 16 vCPUs (AMD EPYC).", "Our DFT code, r²SCAN DFPT Γ-point phonons with their ground state (18 atoms, 144 k-points): 2.5 min on 16 vCPUs (AMD EPYC).", "pydefect, finite-size charge corrections, 38 runs: 2 to 4 s each on 4 vCPUs, summing to 1.8 min.", "Its runs, timed or not, include those on the perfect crystal, and any on an element, but not those behind its hull of competing phases."]}}